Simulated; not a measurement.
{"material": "amorphous SiO₂/largely crystalline HfO₂ with an oxide layer of 75% Te and 25% Sr", "family": "dipole layers between amorphous silica and largely crystalline hafnia", "design": {"dopant": "Sr", "codopant": "Te", "share": 75}, "added_cations_1e14_per_cm2": {"Sr": 1.81, "Te": 5.44}, "method": "Learned potentials made this structure. NEP89 quenched the two films, and PET-MAD relaxed them, and then, with every mass set to 25 u, melted the middle of the stack at 5000 K, held it at 3200 K for 4.5 ps, cooled it to 1400 K in 9 ps and then to 100 K, and relaxed it. r²SCAN at 500 eV (PAW, Γ point, dipole correction) then relaxed it for up to 12 steps, towards 0.12 eV/Å. Atoms tagged 0 stayed where the potentials put them, and those tagged 2 moved as one body. The undoped stacks' and crystalline oxides' values were calculated beforehand in the DFT code, with the same PAW files. A threshold shift is the vacuum step of a blank, which is the same stack with a layer of HfO₂, less this stack's.", "check_against_measurements": "This method missed its check: for six elements, differences between mean shifts were 0.32 V off, where 0.25 was allowed and predicting no change gives 0.44. That supports a large change's direction, and not its size. The other quantities are unchecked. Measured with Sr alone, in other stacks: the most negative of five caps of unknown dose (Kirsch et al., Applied Physics Letters, 2008), whose shifts were 0.25 to 0.6 V in size (Sivasubramani et al., VLSI Symposium 2007). No measured shift was compared for Te.", "limits": "There is no silicon channel, gate metal or fixed charge, and the layer was put at the interface by hand. The potentials have no explicit long-range electrostatics. PET-MAD's energies favour large dipoles more than r²SCAN's do, so it probably exaggerates differences between layers. The slab's free faces can set its gap. The melt's height is fixed by an assumed volume for each oxide, which the added thickness mostly repeats.", "note": "This is one small glass. Its step scatters from glass to glass by 0.6 to 1.2 V, depending on the layer, so only the mean of many is a prediction. A state's shares are as the DFT code divides it among the atoms, and another division would give other shares.", "zero_of_the_shifts": "The blank only adds HfO₂ to HfO₂, which should shift nothing, yet its vacuum step lies 0.26 ± 0.05 V from that of the stack with no layer, for an unknown cause. So the zero of these shifts is unsure by about that much, and those from the blank were mostly more negative than the measured ones.", "threshold_shift_of_all_cells_V": {"mean": -0.873, "standard_error": 0.079, "cells": 127, "mean_from_the_stack_with_no_layer": -0.61}, "r2SCAN": {"vacuum_step_hafnia_less_silica_eV": -0.929, "slab_gap_eV": 3.506, "highest_filled_state_shares": {"O": 0.94, "Si": 0.0, "Hf": 0.04, "Sr": 0.0, "Te": 0.02}, "lowest_empty_state_shares": {"O": 0.46, "Si": 0.01, "Hf": 0.01, "Sr": 0.01, "Te": 0.52}, "threshold_shift_V": -0.077, "largest_force_left_eV_per_angstrom": 0.114, "dopants": {"Sr": {"effective_coordination_number": 6.41, "oxygen_bond_angstrom": 2.572, "share_of_its_oxygens_on_Si": 0.08, "share_of_its_oxygens_on_Hf": 0.62}, "Te": {"effective_coordination_number": 3.2, "oxygen_bond_angstrom": 1.912, "share_of_its_oxygens_on_Si": 0.11, "share_of_its_oxygens_on_Hf": 0.61}}, "Si_O_Si_bridges": 46, "oxygens_on_one_Si": 4, "O_O_bonds": 0}, "structure_from_the_learned_potentials": {"cell_angstrom": [10.5, 10.5, 30.0], "elements": "O Si O Si O O O O O O Si O Si O O O O Si O Si O O O Si O O Si O O O O Si Si Si O O Si O Si O O O O O O O Si Si Si O Si O Si Si O Si O O O O Si O Si Si O O O O O O Si O O Hf O O Hf Hf Hf Hf O Hf O O Hf O Hf Hf Hf Hf O Hf O O O Hf O O Hf Hf O O O O O O O O O O O Hf Hf O O O O O Hf O Hf Hf O Hf Hf O O O Hf O O O O O O O Hf O O O O O O O Sr Te O Te O Te O O O O O O O O O O O Te Te Te Sr O", "tags": "0111001110100100101001000110011000001110001100011101000001111011111110112112122221121222211112211221122221221212112122212112111222211211111212111111111111111111111111", "positions_angstrom": [[3.092, 1.121, 7.665], [10.379, 8.601, 11.668], [5.409, 6.144, 9.696], [4.992, 9.139, 12.205], [2.183, 6.984, 5.874], [3.866, 6.94, 7.915], [1.593, 2.2, 9.677], [10.262, 7.782, 10.287], [2.626, 0.951, 11.737], [9.058, 6.115, 8.583], [2.47, 9.957, 11.058], [5.565, 9.463, 7.507], [1.804, 0.98, 8.631], [0.435, 5.193, 10.146], [3.583, 2.873, 5.851], [0.832, 9.074, 6.512], [9.21, 1.508, 10.027], [8.568, 6.41, 7.073], [1.912, 10.142, 9.547], [7.041, 9.083, 8.068], [3.903, 4.361, 8.148], [9.911, 7.674, 12.901], [1.005, 6.893, 8.186], [4.42, 4.039, 6.634], [9.868, 6.897, 6.183], [5.725, 7.741, 11.827], [6.529, 1.342, 11.736], [9.535, 0.22, 5.504], [8.294, 2.97, 8.134], [0.219, 1.795, 12.062], [3.889, 9.255, 10.998], [8.001, 0.454, 6.037], [0.483, 0.132, 6.239], [3.167, 1.306, 6.06], [6.786, 10.088, 5.299], [8.024, 4.979, 6.45], [1.705, 5.105, 11.154], [7.723, 6.462, 10.876], [7.9, 5.06, 11.64], [7.524, 7.674, 7.315], [7.779, 2.079, 5.858], [0.487, 0.898, 7.686], [6.853, 8.587, 9.601], [9.198, 5.13, 12.584], [7.997, 10.326, 7.566], [5.934, 3.531, 6.841], [3.774, 6.914, 6.27], [8.031, 2.557, 9.667], [1.616, 2.15, 11.303], [1.415, 9.069, 11.908], [7.532, 3.424, 6.782], [6.132, 5.044, 17.001], [3.947, 5.738, 9.021], [5.308, 9.598, 5.91], [4.627, 8.132, 5.558], [0.841, 7.464, 6.662], [4.285, 0.281, 5.492], [6.652, 1.795, 10.152], [6.058, 10.336, 11.932], [9.476, 9.932, 11.651], [9.377, 1.036, 11.566], [4.343, 5.45, 5.806], [10.427, 6.499, 9.324], [6.376, 7.242, 10.433], [8.099, 3.883, 10.581], [7.853, 7.057, 18.866], [2.098, 3.631, 11.718], [2.948, 5.7, 10.298], [8.041, 1.491, 12.369], [1.712, 0.873, 5.428], [10.309, 6.122, 13.239], [5.468, 2.304, 12.498], [3.771, 3.157, 22.694], [6.544, 10.108, 20.283], [3.887, 8.266, 16.215], [8.972, 8.403, 24.649], [1.322, 8.221, 19.132], [10.268, 3.152, 24.277], [2.357, 8.405, 23.176], [5.02, 3.153, 24.278], [6.492, 10.153, 22.886], [6.838, 4.996, 18.907], [2.556, 1.459, 21.14], [9.021, 6.652, 22.691], [9.847, 10.297, 20.683], [8.971, 1.405, 24.648], [10.268, 6.652, 24.276], [10.27, 10.152, 24.278], [7.606, 1.403, 23.173], [8.772, 3.035, 20.548], [9.143, 10.195, 16.643], [3.84, 2.985, 20.546], [4.438, 2.697, 16.023], [9.02, 10.151, 22.691], [3.723, 8.406, 24.652], [7.97, 8.793, 17.633], [8.675, 5.176, 17.023], [3.722, 4.909, 24.653], [2.356, 4.906, 23.177], [3.874, 6.693, 20.597], [1.16, 10.154, 19.706], [0.913, 4.903, 24.699], [3.722, 1.406, 24.651], [8.972, 4.904, 24.649], [1.243, 6.655, 22.888], [6.43, 7.674, 16.725], [9.022, 3.153, 22.69], [6.165, 8.402, 24.697], [2.57, 3.014, 18.944], [6.494, 3.152, 22.888], [0.962, 4.377, 17.312], [5.02, 10.152, 24.278], [4.738, 8.197, 18.093], [7.722, 1.234, 21.085], [6.164, 1.402, 24.699], [5.221, 3.922, 19.494], [1.243, 3.153, 22.889], [1.243, 10.155, 22.889], [7.607, 4.903, 23.173], [4.957, 1.004, 20.275], [2.355, 1.404, 23.177], [9.01, 6.914, 20.461], [10.411, 8.302, 20.771], [7.606, 8.403, 23.174], [3.305, 10.215, 20.407], [10.256, 1.701, 20.389], [3.012, 4.899, 21.022], [3.771, 10.154, 22.693], [5.019, 6.652, 24.277], [6.492, 6.652, 22.886], [3.772, 6.656, 22.693], [7.933, 5.046, 20.902], [6.2, 9.648, 18.294], [0.914, 8.403, 24.701], [4.622, 5.85, 14.781], [3.319, 9.592, 18.483], [0.09, 6.163, 16.796], [2.171, 6.196, 16.042], [10.394, 4.117, 19.805], [0.914, 1.402, 24.701], [6.705, 3.478, 14.699], [6.164, 4.902, 24.699], [7.687, 8.455, 21.134], [0.769, 8.34, 17.073], [3.599, 4.686, 17.335], [6.287, 2.342, 16.311], [2.938, 6.982, 18.807], [7.41, 6.138, 15.925], [4.32, 9.164, 13.638], [0.134, 9.56, 15.683], [10.352, 5.877, 14.787], [1.281, 5.921, 12.492], [6.203, 0.673, 15.565], [8.914, 7.534, 16.277], [7.784, 3.235, 18.898], [5.325, 6.504, 19.223], [1.376, 0.399, 15.886], [10.463, 6.709, 18.857], [6.512, 4.908, 12.508], [4.948, 8.774, 20.415], [2.537, 8.276, 21.018], [5.259, 3.933, 13.533], [3.25, 7.156, 14.802], [0.69, 2.944, 18.553], [3.78, 0.183, 15.482], [8.505, 9.95, 19.264]]}, "structure_after_r2SCAN": {"cell_angstrom": [10.5, 10.5, 30.0], "elements": "O Si O Si O O O O O O Si O Si O O O O Si O Si O O O Si O O Si O O O O Si Si Si O O Si O Si O O O O O O O Si Si Si O Si O Si Si O Si O O O O Si O Si Si O O O O O O Si O O Hf O O Hf Hf Hf Hf O Hf O O Hf O Hf Hf Hf Hf O Hf O O O Hf O O Hf Hf O O O O O O O O O O O Hf Hf O O O O O Hf O Hf Hf O Hf Hf O O O Hf O O O O O O O Hf O O O O O O O Sr Te O Te O Te O O O O O O O O O O O Te Te Te Sr O", "tags": "0111001110100100101001000110011000001110001100011101000001111011111110112112122221121222211112211221122221221212112122212112111222211211111212111111111111111111111111", "positions_angstrom": [[3.092, 1.121, 7.665], [10.458, 8.591, 11.704], [5.425, 6.138, 9.691], [5.122, 9.196, 12.182], [2.183, 6.984, 5.874], [3.866, 6.94, 7.915], [1.604, 2.21, 9.661], [10.298, 7.741, 10.34], [2.7, 0.976, 11.698], [9.058, 6.115, 8.583], [2.537, 9.974, 11.053], [5.565, 9.463, 7.507], [1.804, 0.98, 8.631], [0.458, 5.172, 10.127], [3.583, 2.873, 5.851], [0.832, 9.074, 6.512], [9.229, 1.476, 10.012], [8.568, 6.41, 7.073], [1.956, 10.145, 9.544], [7.041, 9.083, 8.068], [3.903, 4.361, 8.148], [10.037, 7.706, 12.99], [1.005, 6.893, 8.186], [4.42, 4.039, 6.634], [9.868, 6.897, 6.183], [5.775, 7.744, 11.838], [6.621, 1.379, 11.764], [9.535, 0.22, 5.504], [8.294, 2.97, 8.134], [0.282, 1.78, 12.039], [3.954, 9.269, 11.034], [8.001, 0.454, 6.037], [0.483, 0.132, 6.239], [3.167, 1.306, 6.06], [6.786, 10.088, 5.299], [8.024, 4.979, 6.45], [1.731, 5.108, 11.131], [7.767, 6.458, 10.882], [8.027, 5.077, 11.664], [7.524, 7.674, 7.315], [7.779, 2.079, 5.858], [0.487, 0.898, 7.686], [6.867, 8.565, 9.592], [9.28, 5.211, 12.668], [7.997, 10.326, 7.566], [5.934, 3.531, 6.841], [3.774, 6.914, 6.27], [8.114, 2.609, 9.694], [1.671, 2.159, 11.286], [1.491, 9.081, 11.903], [7.532, 3.424, 6.782], [6.749, 5.146, 17.019], [3.947, 5.738, 9.021], [5.308, 9.598, 5.91], [4.627, 8.132, 5.558], [0.841, 7.464, 6.662], [4.285, 0.281, 5.492], [6.694, 1.969, 10.222], [6.19, 10.347, 11.776], [9.545, 9.914, 11.645], [9.443, 1.014, 11.551], [4.343, 5.45, 5.806], [10.434, 6.489, 9.332], [6.406, 7.221, 10.439], [8.348, 3.923, 10.598], [8.553, 7.15, 18.893], [2.13, 3.643, 11.7], [2.964, 5.72, 10.287], [8.136, 1.493, 12.378], [1.712, 0.873, 5.428], [10.467, 6.15, 13.286], [5.585, 2.228, 12.674], [4.528, 3.24, 22.712], [7.254, 10.193, 20.291], [4.527, 8.199, 16.219], [9.729, 8.487, 24.666], [2.022, 8.289, 19.12], [11.025, 3.235, 24.294], [3.114, 8.488, 23.194], [5.777, 3.236, 24.296], [7.249, 10.236, 22.904], [7.557, 5.064, 18.891], [3.291, 1.534, 21.149], [9.778, 6.735, 22.709], [10.559, 10.365, 20.693], [9.728, 1.489, 24.666], [11.025, 6.735, 24.294], [11.027, 10.235, 24.295], [8.362, 1.486, 23.191], [9.485, 3.109, 20.565], [9.812, 10.266, 16.619], [4.541, 3.083, 20.554], [5.078, 2.717, 16.209], [9.777, 10.235, 22.709], [4.48, 8.489, 24.67], [8.665, 8.878, 17.645], [9.243, 5.252, 17.111], [4.479, 4.992, 24.67], [3.113, 4.989, 23.195], [4.592, 6.784, 20.62], [1.881, 10.221, 19.688], [1.67, 4.986, 24.717], [4.479, 1.489, 24.669], [9.729, 4.988, 24.667], [2.0, 6.738, 22.906], [7.098, 7.762, 16.739], [9.779, 3.236, 22.708], [6.922, 8.485, 24.714], [3.244, 3.127, 18.968], [7.251, 3.235, 22.906], [1.586, 4.417, 17.31], [5.777, 10.235, 24.296], [5.456, 8.235, 18.105], [8.471, 1.295, 21.1], [6.921, 1.486, 24.717], [5.916, 3.996, 19.486], [2.0, 3.236, 22.907], [2.0, 10.238, 22.906], [8.364, 4.986, 23.191], [5.682, 1.072, 20.274], [3.112, 1.487, 23.195], [9.716, 6.996, 20.471], [11.133, 8.376, 20.758], [8.362, 8.486, 23.191], [4.02, 10.292, 20.392], [10.978, 1.769, 20.386], [3.736, 4.988, 21.049], [4.528, 10.237, 22.711], [5.776, 6.735, 24.295], [7.249, 6.736, 22.904], [4.529, 6.739, 22.71], [8.666, 5.126, 20.905], [6.902, 9.708, 18.319], [1.671, 8.486, 24.718], [5.201, 5.855, 14.836], [4.067, 9.686, 18.447], [0.695, 6.196, 16.794], [2.696, 6.234, 15.976], [11.097, 4.167, 19.791], [1.671, 1.485, 24.718], [7.109, 3.508, 14.627], [6.921, 4.985, 24.716], [8.43, 8.548, 21.148], [1.429, 8.421, 17.054], [4.236, 4.796, 17.374], [6.938, 2.401, 16.279], [3.66, 7.064, 18.814], [8.034, 6.21, 15.945], [4.594, 9.308, 13.674], [0.793, 9.633, 15.668], [10.704, 5.832, 14.808], [1.368, 5.972, 12.439], [6.823, 0.725, 15.581], [9.552, 7.579, 16.304], [8.465, 3.286, 18.935], [6.053, 6.582, 19.273], [1.992, 0.485, 15.907], [11.163, 6.772, 18.842], [6.596, 4.813, 12.424], [5.659, 8.852, 20.424], [3.256, 8.358, 21.018], [5.514, 3.908, 13.665], [3.837, 7.172, 14.792], [1.382, 2.984, 18.556], [4.391, 0.196, 15.697], [9.232, 10.02, 19.259]]}, "run_times": ["melt and quench of 2 cells with the learned potential PET-MAD, 64 runs (166 atoms): 2,461 to 4,590 s each on 4 vCPUs (AMD EPYC, Intel Xeon).", "r²SCAN relaxation, 128 runs (166 atoms): 135 to 1,340 s each on 16 vCPUs (AMD EPYC, Intel Xeon).", "HSE06 single point, 3 runs (166 atoms): 553 to 999 s each on 16 vCPUs (AMD EPYC, Intel Xeon)."]}